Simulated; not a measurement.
{"title": "A matched pair for the selective deposition of HfO₂: HfCl₄, with SiMe₂(NMe₂)₂ as the inhibitor, on Mo(110) and on SiO₂", "precursor": "HfCl₄ [hafnium tetrachloride]", "inhibitor": "SiMe₂(NMe₂)₂ [bis(dimethylamino)dimethylsilane]", "co-reactant": "H₂O [water]", "series": ["Selective deposition: HfCl₄ [hafnium tetrachloride], after SiMe₂(NMe₂)₂ [bis(dimethylamino)dimethylsilane], on two surfaces. The first is each member in turn, and the second is amorphous SiO₂ with 4.1 OH per nm²", "Selective deposition: each precursor, after SiMe₂(NMe₂)₂ [bis(dimethylamino)dimethylsilane], on two surfaces. The first is bare Mo(110), and the second is amorphous SiO₂ with 4.1 OH per nm²", "Selective deposition: HfCl₄ [hafnium tetrachloride], after each inhibitor, on two surfaces. The first is bare Mo(110), and the second is amorphous SiO₂ with 4.1 OH per nm²"], "method": "Plane-wave PAW DFT, on periodic slabs. Learned potentials quenched any glass and proposed the poses and paths, and r²SCAN+rVV10 refined the lowest, so it gives the structures, bond lengths and charges. The other functionals' energies are single points on those structures, with hybrids only where the slab has a gap. A lower pose or path may exist, and only a few sorts of first reaction were searched. On a layer those were up to three sorts at what is left of the surface, and one attack on the inhibitor.", "known_errors": "Such calculations failed our test of whether they predict a measured selectivity. A kinetic rule, which we fixed beforehand, turned their energies into a call of growth on one surface, on the other, or with no selectivity. It was right for 22 of 50 published cases (44%), where always saying “no selectivity” is right for 25. Of the 25 selective cases it got 6 and had 3 backwards, and it called 9 of the other 25 selective. Where all the functionals agreed it was right for 19 of 38. On 24 further cases it got 11, as does that same guess. This tests the slabs, the energies and that rule together, and says nothing of any one energy's accuracy. The simpler comparisons of rates that are given here weren't tested themselves, and neither they nor the methods' agreement should be read as a forecast of whether or where a film grows. Each surface is one small, ideal patch, which is taken to stay as it is. A rate is that of the most reactive site that was found, however scarce, so a face with few such sites can seem as reactive as one with many. Steps, grain boundaries, dirt, later reactions, the precursor's decomposition in the gas and the growth of nuclei are left out, so a ratio of first steps' rates isn't a film's selectivity. This method's transition states missed our check against measurements: r²SCAN+rVV10 put 18 of 19, mostly of small molecules on silicon and metals, lower against the gas than experiments do, and was off by 0.38 eV on average (76% of their mean size, or 3.7 decades in a rate at 250 °C), and rev-vdW-DF2 by 0.30 eV (59%). A second check judged r²SCAN+rVV10's mean errors by pass marks that we fixed beforehand. Its measurements are mostly of small molecules, and its desorptions mostly of weakly bound ones, near 200 K. The 55 free-energy barriers to desorption from metals were 22% off, mostly too high, which passes, but is no better than guessing one value for all (rev-vdW-DF2 was 30% off, mostly too low, and misses). Without Au and Ag r²SCAN+rVV10's error is 32%, which would miss. The 31 on bare oxides and graphite were 18% off, which passes (rev-vdW-DF2 was 29% off, and misses). The 20 prefactors of desorption were 1.5 decades off, mostly too high, which only just passes, but is no better than guessing one value for all. The 16 free-energy barriers to a first reaction on metals were 26% off, mostly too low, which misses (rev-vdW-DF2 was 26% off, mostly too low, and misses). The 14 free-energy barriers to a layer's decomposition on metals were 51% off, mostly too high, which misses, and is no better than guessing one value for all (rev-vdW-DF2 was 50% off, and misses). The worst was four times too high, in a perfect layer that left its fragments no free site, and 3 more layers gave no value. The 10 chances that a precursor reacts at a collision were 4.2 decades off, too high in 8, which misses, and is no better than guessing one value for all (rev-vdW-DF2 was 4.0 decades off, too high in 8, and misses). About half of those references are our estimates from the dose that saturates a face, whereas the calculation is for its best site. The 12 chances that H₂ or CH₄ reacts at a collision with a metal were 1.6 decades off, too high in 12, which passes (rev-vdW-DF2 was 1.0 decades off, too high in 10, and passes). The 43 full layers' densities were 27% off, which misses. On metals the outcome was right for 42 of 43 molecules that react on heating, and 18 of 27 that leave whole, which misses. Another 5 of its slowest cases hadn't ended. No rate was checked for a precursor of Mo, Ru or Hf, on a native oxide, or for any precursor on a layer. The SiO₂ slab isn't in its lowest form. The values here count from the slab as it was prepared, unless they say otherwise.", "definitions": "Energies are electronic ones, in eV, with no zero-point term. A binding energy, a top and a reaction energy count from the surface and the molecule apart, and are negative where they lie lower. A reaction's top is its highest saddle, or what stands in for one, and its products may lie higher still. Its barrier is that top above the whole molecule's bound state, as it's given. No barrier was searched between that state and the gas or a path's start, so the desorption barrier is taken as the binding's size. A reaction's values are those of the site where its path was followed, and its product may lie lower at another. A table of the fastest reaction's rates takes each method's own fastest at each temperature. But on a layer each reaction's way in from the gas was followed too, and gives the top where it's the harder step. A layer's loss counts from the intact layer, with any co-reactant apart. It's that of one of the better-held molecules, so a weaker one may go sooner, and the last ones later. A method that has no value for it is given r²SCAN+rVV10's in the fates. Those and the uptakes are a freshly dosed layer's, before any co-reactant. A star marks what is bound to the surface, and ·H a molecule or ligand that has taken up a hydrogen.", "rates": {"about": "Rates are by transition-state theory, from each named method's energies on r²SCAN+rVV10's structures, with a value for each temperature. The spread is the range of the methods' logarithms. rev-vdW-DF2 and optB88-vdW are close kin, so their agreement shows little. Gases are ideal, with their translation, rigid rotation, symmetry number and spin. Calculated vibrations are r²SCAN+rVV10's harmonic ones, of the whole molecule and of the surface's light atoms that it engages. A small imaginary one counts as real, and any under 50 cm⁻¹ is raised to that. Vibrations from the clean face are r²SCAN+rVV10's harmonic ones for the same sort of state without the inhibitor, so they leave out any entropy that crowding takes. Estimated vibrations come from a rule of ours, which turns a gas's rigid motions into soft vibrations and is fitted to calculated ones, so their prefactors are only typical ones. On 919 calculated states, most of them outside that fit, it misses the free energy's thermal part by 12% on average (about 13-fold in a rate at 280 °C), and by far more with bulky ligands, so it's shifted to match a like calculated state where there is one. Every site is taken to cover 0.2 nm², to match the calculated one, to ignore its neighbours and to trap each molecule that strikes it while it's empty. Desorption follows from that by detailed balance. “At once” marks a constant over kT/h, about 10¹³ s⁻¹, where this theory fails and no spread is given. A reaction's rate is how fast an unreacted site is converted for good, if that were its only reaction. A product can fall back until its by-product leaves, or until a further step uses it up, which is assumed to take a second. Only the time that a site spends unreacted is counted, so a rate can exceed that step's. A layer's group that leaves as a molecule counts as lost only once it's in the gas. An H atom that splits off an arriving molecule on a metal is assumed not to return. The rate includes the wait for a molecule, so it can't exceed the collisions, and methods that all reach that limit may still differ on the barrier. Tunnelling, other conformers and a weakly bound molecule's free gliding are left out, so the spread isn't the whole error. These are single steps on an ideal face, and not rates of growth.", "celsius": [150, 250, 350], "pressures_Pa": {"precursor": 10, "inhibitor": 100, "co-reactant": 100}}, "surfaces": {"Mo(110)": {"is": "bare Mo(110)", "work_function_eV": {"r²SCAN+rVV10": 4.74}}, "SiO₂": {"is": "amorphous SiO₂ with 4.1 OH per nm²", "note": "This is one patch of 1.5 nm² of one glass, whose sites differ from each other and from other patches'. It has strained small rings, and hollows about 5 Å deep.", "slab's_band_edges_from_the_vacuum_eV": {"r²SCAN+rVV10": {"highest_filled": -8.15, "lowest_empty": -1.93}, "HSE06-D3(BJ)": {"highest_filled": -9.09, "lowest_empty": -1.75}}}}, "precursor_on_the_clean_surfaces": {"Mo(110)": {"cell": "1.12 nm², 64 atoms before the gas, 3×3 k-points and 510 eV", "whole_molecule": {"held_by": "4 bonds between its Hf and the face's Mo and 6 bonds between its Cl and the face's Mo", "shortest_distances_Å": {"its Hf to the face's Mo": 2.73, "its Cl to the face's Mo": 2.55}, "its_most_stretched_bond": "Hf–Cl, by 17%", "bader_charge_of_the_bound_molecule_e": -1.01, "binding_energy_eV": {"r²SCAN+rVV10": -3.23, "rev-vdW-DF2": -2.88, "optB88-vdW": -2.82, "spread": "0.41 eV (13%)"}, "vibrations": "calculated", "desorption": {"log10_prefactor_per_second_at_250_C": 17.1, "log10_rate_constant_per_second": {"r²SCAN+rVV10": [-20.1, -13.0, -8.2], "rev-vdW-DF2": [-15.9, -9.6, -5.3], "optB88-vdW": [-15.2, -9.0, -4.9], "spread": [4.9, 4.0, 3.3]}}}, "fastest_reaction_by_r²SCAN+rVV10_at_250_C": {"equation": "HfCl₄ → HfCl₃* + Cl*", "doubts": ["Some of these results are doubtful; see the notes after them."], "sort": "scission of its Hf–Cl bond", "lengths_at_its_top_Å": {"Hf–Cl, parting": 3.17}, "bader_charge_of_the_gas's_atoms_at_its_end_e": -1.1, "reaction_energy_eV": {"r²SCAN+rVV10": -3.18, "rev-vdW-DF2": -2.85, "optB88-vdW": -2.76, "spread": "0.42 eV (13%)"}, "vibrations": "calculated and estimated", "log10_prefactor_per_second_at_250_C": 13.1, "notes_on_the_results": {"doubts": ["By r²SCAN+rVV10 at 250 °C its product mostly falls back, so its rate rests on the assumed further step, and would be higher if that is quicker, as when its parts move apart on the metal or one of them desorbs.", "Its product is only a shoulder just past the saddle, and no settled form of it was found.", "Its top has no imaginary vibration among the atoms that were moved, so it's very flat, or needs more of the face to move."]}}}, "SiO₂": {"cell": "1.45 nm², 101 atoms before the gas, 1×1 k-points and 540 eV", "whole_molecule": {"held_by": "2 bonds between its Hf and the face's O and 2 hydrogen bonds between its Cl and the face's H", "shortest_distances_Å": {"its Hf to the face's O": 2.32, "its Cl to the face's H": 2.36}, "its_most_stretched_bond": "Hf–Cl, by 6%", "bader_charge_of_the_bound_molecule_e": -0.04, "binding_energy_eV": {"r²SCAN+rVV10": -1.32, "rev-vdW-DF2": -1.03, "optB88-vdW": -1.28, "HSE06-D3(BJ)": -1.36, "ωB97M-V": -1.44, "spread": "0.41 eV (31%)"}, "vibrations": "calculated", "desorption": {"log10_prefactor_per_second_at_250_C": 17.4, "log10_rate_constant_per_second": {"r²SCAN+rVV10": [3.0, 5.7, 7.6], "rev-vdW-DF2": [6.4, 8.5, 9.9], "optB88-vdW": [3.5, 6.2, 8.0], "HSE06-D3(BJ)": [2.5, 5.4, 7.3], "ωB97M-V": [1.6, 4.6, 6.7], "spread": [4.8, 3.9, 3.2]}}}, "fastest_reaction_by_r²SCAN+rVV10_at_250_C": {"equation": "O–H* + HfCl₄ → O–HfCl₃* + HCl", "sort": "exchange of its Cl with the face's O–H", "lengths_at_its_top_Å": {"O–H, parting": 1.39, "H–Cl, forming": 1.43, "Hf–O, forming": 2.1}, "reaction_energy_with_the_by_product_in_the_gas_eV": {"r²SCAN+rVV10": -0.56, "rev-vdW-DF2": -0.43, "optB88-vdW": -0.59, "HSE06-D3(BJ)": -0.66, "ωB97M-V": -0.67, "spread": "0.24 eV (43%)"}, "desorption_barrier_of_the_by_product_eV": {"r²SCAN+rVV10": 0.5, "rev-vdW-DF2": 0.4, "optB88-vdW": 0.49, "HSE06-D3(BJ)": 0.43, "ωB97M-V": 0.49, "spread": "0.10 eV (20%)"}, "vibrations": "calculated", "log10_prefactor_per_second_at_250_C": 12.5}}}, "inhibitor_on_the_clean_surfaces": {"Mo(110)": {"cell": "1.12 nm², 64 atoms before the gas, 3×3 k-points and 510 eV", "doubts": ["Some of these results are doubtful; see the notes after them."], "whole_molecule": {"held_by": "2 bonds between its N and the face's Mo, 2 bonds between its Si and the face's Mo and 2 bonds between its C and the face's Mo", "shortest_distances_Å": {"its N to the face's Mo": 2.25, "its Si to the face's Mo": 2.76, "its C to the face's Mo": 2.63}, "its_most_stretched_bond": "Si–N, by 16%", "bader_charge_of_the_bound_molecule_e": -0.75, "binding_energy_eV": {"r²SCAN+rVV10": -1.84, "rev-vdW-DF2": -1.55, "optB88-vdW": -1.46, "spread": "0.38 eV (21%)"}, "vibrations": "calculated", "desorption": {"log10_prefactor_per_second_at_250_C": 21.4, "log10_rate_constant_per_second": {"r²SCAN+rVV10": [-0.8, 3.5, 6.3], "rev-vdW-DF2": [2.6, 6.2, 8.7], "optB88-vdW": [3.7, 7.1, 9.4], "spread": [4.5, 3.6, 3.1]}}}, "fastest_reaction_by_r²SCAN+rVV10_at_250_C": {"equation": "SiMe₂(NMe₂)₂ → C₆H₁₇N₂Si* + H*, by C–H scission", "doubts": ["Some of these results are doubtful; see the notes after them."], "sort": "scission of one of its C–H bonds", "lengths_at_its_top_Å": {"C–H, parting": 1.44}, "bader_charge_of_the_gas's_atoms_at_its_end_e": -1.15, "reaction_energy_eV": {"r²SCAN+rVV10": -2.79, "rev-vdW-DF2": -2.43, "optB88-vdW": -2.37, "spread": "0.42 eV (15%)"}, "vibrations": "calculated and estimated", "log10_prefactor_per_second_at_250_C": 13.2, "notes_on_the_results": {"doubts": ["Its reaction energy is that of a lower form of the product, to which no way was calculated."]}}, "other_reactions": [{"equation": "SiMe₂(NMe₂)₂ → SiMe₂(NMe₂)* + NMe₂*", "doubts": ["Some of these results are doubtful; see the notes after them."], "r²SCAN+rVV10": {"reaction_energy_eV": -2.49}, "notes_on_the_results": {"doubts": ["On its path the molecule comes near its periodic image, so the values include that contact."]}}], "notes_on_the_results": {"doubts": ["The bound molecule comes within 3.0 Å of its periodic image, so its energy includes that contact."]}}, "SiO₂": {"cell": "1.45 nm², 101 atoms before the gas, 1×1 k-points and 540 eV", "whole_molecule": {"held_by": "2 hydrogen bonds between its N and the face's H", "shortest_distances_Å": {"its N to the face's H": 1.6}, "bader_charge_of_the_bound_molecule_e": 0.17, "binding_energy_eV": {"r²SCAN+rVV10": -1.3, "rev-vdW-DF2": -1.23, "optB88-vdW": -1.45, "HSE06-D3(BJ)": -1.28, "ωB97M-V": -1.21, "spread": "0.24 eV (18%)"}, "vibrations": "calculated", "desorption": {"log10_prefactor_per_second_at_250_C": 20.2, "log10_rate_constant_per_second": {"r²SCAN+rVV10": [5.7, 8.5, 10.3], "rev-vdW-DF2": [6.5, 9.1, 10.9], "optB88-vdW": [3.9, 7.0, 9.1], "HSE06-D3(BJ)": [5.9, 8.6, 10.4], "ωB97M-V": [6.7, 9.3, 11.0], "spread": [2.8, 2.3, 1.9]}}}, "fastest_reaction_by_r²SCAN+rVV10_at_250_C": {"equation": "O–H* + SiMe₂(NMe₂)₂ → O–SiMe₂(NMe₂)* + HNMe₂", "sort": "exchange of its NMe₂ with the face's O–H", "lengths_at_its_top_Å": {"O–H, parting": 1.95, "H–N, forming": 1.02, "Si–O, forming": 2.2}, "desorption_barrier_of_the_by_product_eV": {"r²SCAN+rVV10": 0.41, "rev-vdW-DF2": 0.37, "optB88-vdW": 0.54, "HSE06-D3(BJ)": 0.41, "ωB97M-V": 0.45, "spread": "0.17 eV (41%)"}, "vibrations": "calculated", "log10_prefactor_per_second_at_250_C": 11.3}}}, "inhibitor_layers": {"Mo(110)": {"form": "a layer of SiC₆H₁₇N₂ from SiMe₂(NMe₂)₂, held by C–Mo and N–Mo bonds (SiMe₂(NMe₂)₂ → SiC₆H₁₇N₂* + ½ H₂)", "doubts": ["Some of these results are doubtful; see the notes after them."], "molecules_in_the_cell": 3, "molecules_per_nm2": 2.0, "height_Å": 5.6, "bonds_to_the_face": {"C–Mo": {"for_each_molecule": 2.3, "mean_Å": 2.39}, "N–Mo": {"for_each_molecule": 1.7, "mean_Å": 2.5}}, "share_of_the_face_hidden_from_above": 0.94, "widest_opening_from_above_Å": 1.3, "widest_opening_with_one_missing_Å": 5.2, "energy_of_adding_the_first_eV": {"r²SCAN+rVV10": -2.08, "rev-vdW-DF2": -1.85, "optB88-vdW": -1.8, "spread": "0.28 eV (13%)"}, "loss_by_heat": {"equation": "C₆H₁₇N₂Si* → CH₂* + C₅H₁₅N₂Si*", "doubts": ["Only the scission of one of each molecule's Si–C bonds was searched. Its other bonds may part far sooner.", "Some of these results are doubtful; see the notes after them."], "reaction_energy_eV": {"r²SCAN+rVV10": -0.36, "rev-vdW-DF2": -0.3, "optB88-vdW": -0.18, "spread": "0.18 eV (50%)"}, "vibrations": "calculated and estimated", "log10_rate_of_crossing_its_top_per_molecule_per_second": {"r²SCAN+rVV10": [10.2, 10.7, 11.1], "rev-vdW-DF2": [10.7, 11.1, 11.4], "optB88-vdW": [9.7, 10.3, 10.7], "spread": [1.0, 0.8, 0.7]}, "notes_on_the_results": {"doubts": ["By r²SCAN+rVV10 at 250 °C its product mostly falls back, so its rate of crossing is an upper limit on its decomposing by this path.", "In C₆H₁₇N₂Si* → CH₂* + C₅H₁₅N₂Si* nothing was followed to the gas. Its products lie where the path ended, which may be far above their lowest places. So the molecule may decompose nearly as fast as it crosses that top."]}}, "loss_by_H₂O": {"equation": "C₆H₁₇N₂Si* + H₂O → SiMe₂(NMe₂)₂ + OH*", "doubts": ["Some of these results are doubtful; see the notes after them."], "reaction_energy_with_the_by_product_in_the_gas_eV": {"r²SCAN+rVV10": 0.06, "rev-vdW-DF2": 0.0, "optB88-vdW": 0.03, "spread": "0.06 eV"}, "vibrations": "calculated", "log10_rate_per_molecule_per_second": {"r²SCAN+rVV10": [-0.9, -0.4, -0.1], "rev-vdW-DF2": [-2.2, -1.5, -1.0], "optB88-vdW": [-1.5, -0.9, -0.5], "spread": [1.3, 1.1, 0.9]}, "notes_on_the_results": {"doubts": ["This is of H₂O's binding. The face has rearranged under the bound molecule, in that 1 of its Mo–N bonds parted. The binding includes that, and no barrier to it was searched for.", "The layer is crowded, in that its weakest molecule gains 1.3 eV less than a lone one in r²SCAN+rVV10. Any one molecule's loss can relieve that, so a fast loss may only thin the layer."]}}, "notes_on_the_results": {"doubts": ["The program warned of the cell with 4 molecules (density in vacuum)."]}}, "SiO₂": {"form": "a layer of SiC₄H₁₂N from SiMe₂(NMe₂)₂, held by Si–O bonds, in place of some of the face's H (SiMe₂(NMe₂)₂ + H* → SiC₄H₁₂N* + C₂H₇N)", "molecules_in_the_cell": 3, "molecules_per_nm2": 2.1, "height_Å": 3.8, "bonds_to_the_face": {"Si–O": {"for_each_molecule": 1.0, "mean_Å": 1.68}}, "share_of_the_face_hidden_from_above": 0.74, "widest_opening_from_above_Å": 4.0, "widest_opening_with_one_missing_Å": 6.1, "face's_protons_left_in_the_cell": {"O–H": 3}, "energy_of_adding_the_first_eV": {"r²SCAN+rVV10": -1.47, "rev-vdW-DF2": -1.4, "optB88-vdW": -1.56, "HSE06-D3(BJ)": -1.49, "ωB97M-V": -1.41, "spread": "0.16 eV (11%)"}, "loss_by_heat": {"equation": "C₄H₁₂NOSi* + H* → C₄H₁₃NOSi", "doubts": ["Some of these results are doubtful; see the notes after them."], "reaction_energy_with_the_by_product_in_the_gas_eV": {"r²SCAN+rVV10": 2.52, "rev-vdW-DF2": 2.26, "optB88-vdW": 2.59, "HSE06-D3(BJ)": 2.54, "ωB97M-V": 2.56, "spread": "0.33 eV (13%)"}, "vibrations": "calculated", "log10_rate_per_molecule_per_second": {"r²SCAN+rVV10": [-11.2, -6.6, -3.4], "rev-vdW-DF2": [-9.2, -4.9, -2.0], "optB88-vdW": [-10.5, -5.7, -2.6], "HSE06-D3(BJ)": [-10.9, -6.3, -3.2], "ωB97M-V": [-10.9, -6.3, -3.2], "spread": [2.0, 1.7, 1.4]}, "notes_on_the_results": {"doubts": ["Another proposed path, which might be lower, came to nothing in DFT.", "A path with a saddle 0.22 eV lower was passed over, for its poorer product or its other stages.", "The layer is crowded, in that its weakest molecule gains 0.5 eV less than a lone one in r²SCAN+rVV10. Any one molecule's loss can relieve that, so a fast loss may only thin the layer."]}}, "loss_by_H₂O": {"equation": "C₄H₁₂NSi* + H₂O → C₄H₁₃NOSi + H*", "doubts": ["Some of these results are doubtful; see the notes after them."], "reaction_energy_with_the_by_product_in_the_gas_eV": {"r²SCAN+rVV10": 0.35, "rev-vdW-DF2": 0.25, "optB88-vdW": 0.52, "HSE06-D3(BJ)": 0.47, "ωB97M-V": 0.52, "spread": "0.27 eV (77%)"}, "vibrations": "calculated", "log10_rate_per_molecule_per_second": {"r²SCAN+rVV10": [-10.5, -8.3, -6.8], "rev-vdW-DF2": [-10.3, -8.2, -6.7], "optB88-vdW": [-10.3, -8.2, -6.7], "HSE06-D3(BJ)": [-11.8, -9.4, -7.7], "ωB97M-V": [-11.7, -9.3, -7.7], "spread": [1.5, 1.2, 1.0]}, "notes_on_the_results": {"doubts": ["The layer is crowded, in that its weakest molecule gains 0.5 eV less than a lone one in r²SCAN+rVV10. Any one molecule's loss can relieve that, so a fast loss may only thin the layer."]}}}}, "precursor_on_a_full_layer": {"Mo(110)": {"note": "These take the layer as given, though r²SCAN+rVV10 doesn't show it to stay at 150 or 250 or 350 °C.", "cell": "1.54 nm², with 166 atoms in the slab and its layer, 2×2 k-points and a cutoff of 510 eV", "doubts": ["Some of these results are doubtful; see the notes after them."], "whole_molecule": {"held_by": "no bond or hydrogen bond, going by distances", "shortest_distances_Å": {"its Hf to an inhibitor's H": 2.97}, "height_of_its_Hf_above_the_undisturbed_layer's_highest_heavy_atom_Å": 1.6, "bader_charge_of_the_bound_molecule_e": -0.16, "binding_energy_eV": {"r²SCAN+rVV10": -0.52, "rev-vdW-DF2": -0.45, "optB88-vdW": -0.64, "spread": "0.19 eV (37%)"}, "vibrations": "estimated", "desorption": {"log10_prefactor_per_second_at_250_C": 16.5, "log10_rate_constant_per_second": {"r²SCAN+rVV10": [11.6, 12.6, "at once"], "rev-vdW-DF2": [12.5, "at once", "at once"], "optB88-vdW": [10.2, 11.4, 12.2], "spread": [2.3, null, null]}}}, "other_reactions": [{"equation": "[C₆H₁₇N₂Si]* + HfCl₄ → Cl* + [C₆H₁₇N₂Si]HfCl₃*, where the inhibitor's group is in square brackets", "doubts": ["Some of these results are doubtful; see the notes after them."], "r²SCAN+rVV10": {"reaction_energy_eV": -0.96}, "notes_on_the_results": {"doubts": ["At 250 °C its product mostly falls back.", "Its saddle wasn't followed down to the reactants and the products."]}}], "notes_on_the_results": {"doubts": ["The whole precursor also has a lower state between the inhibitors. The rates don't wait in it, and so may be too high where it's cool."]}}, "SiO₂": {"cell": "1.45 nm², with 152 atoms in the slab and its layer, 1×1 k-points and a cutoff of 540 eV", "whole_molecule": {"held_by": "bonding of its Hf to the face's O, bonding of its Hf to an inhibitor's N and hydrogen bonding of its Cl to the face's H", "shortest_distances_Å": {"its Cl to the face's H": 2.38, "its Hf to an inhibitor's N": 2.51, "its Hf to the face's O": 2.29}, "height_of_its_Hf_above_the_undisturbed_layer's_highest_heavy_atom_Å": -0.4, "bader_charge_of_the_bound_molecule_e": -0.09, "binding_energy_eV": {"r²SCAN+rVV10": -1.1, "rev-vdW-DF2": -0.74, "optB88-vdW": -1.0, "HSE06-D3(BJ)": -1.06, "ωB97M-V": -1.35, "spread": "0.61 eV (55%)"}, "vibrations": "estimated", "desorption": {"log10_prefactor_per_second_at_250_C": 17.4, "log10_rate_constant_per_second": {"r²SCAN+rVV10": [4.7, 7.1, 8.8], "rev-vdW-DF2": [8.9, 10.5, 11.6], "optB88-vdW": [5.8, 8.1, 9.6], "HSE06-D3(BJ)": [5.1, 7.4, 9.0], "ωB97M-V": [1.6, 4.7, 6.7], "spread": [7.3, 5.8, 4.9]}}}}}, "precursor_on_a_layer_with_one_molecule_missing": {"Mo(110)": {"note": "These take the layer as given, though r²SCAN+rVV10 doesn't show it to stay at 150 or 250 or 350 °C.", "cell": "1.54 nm², with 140 atoms in the slab and its layer, 2×2 k-points and a cutoff of 510 eV", "whole_molecule": {"held_by": "bonding of its Hf to the face's Mo and bonding of its Cl to the face's Mo", "shortest_distances_Å": {"its Cl to the face's Mo": 2.62, "its Hf to the face's Mo": 2.83}, "height_of_its_Hf_above_the_undisturbed_layer's_highest_heavy_atom_Å": -2.2, "bader_charge_of_the_bound_molecule_e": -0.9, "binding_energy_eV": {"r²SCAN+rVV10": -2.98, "rev-vdW-DF2": -2.64, "optB88-vdW": -2.74, "spread": "0.34 eV (11%)"}, "vibrations": "estimated", "desorption": {"log10_prefactor_per_second_at_250_C": 17.1, "log10_rate_constant_per_second": {"r²SCAN+rVV10": [-17.1, -10.6, -6.1], "rev-vdW-DF2": [-13.1, -7.3, -3.4], "optB88-vdW": [-14.3, -8.3, -4.2], "spread": [4.0, 3.3, 2.7]}}}, "reactions": "No further reaction was searched, since in the learned potential the precursor reacts freely with the face itself. The products of scission of its Hf–Cl bond didn't keep their bonds as DFT relaxed them."}, "SiO₂": {"cell": "1.45 nm², with 135 atoms in the slab and its layer, 1×1 k-points and a cutoff of 540 eV", "whole_molecule": {"held_by": "bonding of its Hf to the face's O, bonding of its Hf to an inhibitor's N and hydrogen bonding of its Cl to the face's H", "shortest_distances_Å": {"its Cl to the face's H": 2.46, "its Hf to an inhibitor's N": 2.49, "its Hf to the face's O": 2.26}, "height_of_its_Hf_above_the_undisturbed_layer's_highest_heavy_atom_Å": -0.7, "bader_charge_of_the_bound_molecule_e": -0.1, "binding_energy_eV": {"r²SCAN+rVV10": -1.16, "rev-vdW-DF2": -0.82, "optB88-vdW": -1.07, "HSE06-D3(BJ)": -1.2, "ωB97M-V": -1.4, "spread": "0.58 eV (50%)"}, "vibrations": "estimated", "desorption": {"log10_prefactor_per_second_at_250_C": 18.0, "log10_rate_constant_per_second": {"r²SCAN+rVV10": [4.1, 6.8, 8.5], "rev-vdW-DF2": [8.1, 10.0, 11.3], "optB88-vdW": [5.1, 7.6, 9.2], "HSE06-D3(BJ)": [3.6, 6.4, 8.2], "ωB97M-V": [1.2, 4.4, 6.6], "spread": [6.9, 5.6, 4.7]}}}, "fastest_reaction_by_r²SCAN+rVV10_at_250_C": {"equation": "O–H* + HfCl₄ → O–HfCl₃* + HCl", "doubts": ["Some of these results are doubtful; see the notes after them."], "sort": "exchange of its Cl with the face's O–H", "lengths_at_its_top_Å": {"O–H, parting": 2.2, "H–Cl, forming": 1.32, "Hf–O, forming": 2.01}, "reaction_energy_with_the_by_product_in_the_gas_eV": {"r²SCAN+rVV10": -0.53, "rev-vdW-DF2": -0.35, "optB88-vdW": -0.58, "HSE06-D3(BJ)": -0.57, "ωB97M-V": -0.74, "spread": "0.39 eV (74%)"}, "vibrations": "from the clean face and estimated", "log10_prefactor_per_second_at_250_C": 13.1, "notes_on_the_results": {"doubts": ["Its saddle is so flat that the precursor's and the reacting atoms' vibrations show no unstable mode, so it may be only a shoulder.", "In the learned potential its products didn't keep the equation's bonds while they lay together on the surface, so only their energy apart is given.", "The search met a form of the layer that lies 0.30 eV below the one that it was given, and its energies count from that."]}}, "other_reactions": [{"equation": "O–[C₄H₁₂NSi]* + HfCl₄ → O–HfCl₃* + [C₄H₁₂NSi]Cl, where the inhibitor's group is in square brackets", "r²SCAN+rVV10": {"reaction_energy_with_the_by_product_in_the_gas_eV": 0.0}, "notes_on_the_results": {"doubts": ["The search met a form of the layer that lies 0.30 eV below the one that it was given, and its energies count from that."]}}], "notes_on_the_results": {"doubts": ["The search met a form of the layer that lies 0.30 eV below the one that it was given, and its energies count from that."]}}}, "comparison": {"about": "These are calculated steps on ideal slabs, and no forecast of whether or where a film grows, even where the methods agree. A rule that we built on such steps called 22 of 50 published cases of selective deposition rightly (44%), where always saying “no selectivity” gets 25. What follows comes from the same states as the rates above. The precursor's uptake is how often an empty site gains it for at least a second. Where the bound molecule stays that long, every collision is assumed to count, less any that a calculated saddle before that state turns back. Otherwise it's the collisions times the chance of its likeliest reaction that leaves its central atom there. It has a range where a product can fall back or carry that atom off, or where the whole molecule, if it ignored its neighbours, would fill most sites but leaves within a second, as the further step that uses that state up takes a second or no time. Where r²SCAN+rVV10 has a by-product leave within that second, its calculated exit is the further step, and gives no range. By our own criterion the inhibitor stays where a lone molecule takes the layer's form within 100 s at 100 Pa, and then can't return to the gas within a second. A form that loses an H to a metal, or an acidic one to a bare metallic nitride's N or a metal's adsorbed O (whose hop to the metal is assumed), stays instead unless it's over 0.2 eV uphill in free energy, with that H adsorbed or gone as H₂ at 0.1 Pa, and always where we lack the H's energy. The layer is then taken to be complete, unless heat removes one of its molecules, or takes one over the top of a scission on a metal (other than a β hydrogen's), within a second, which may only thin it, and the precursor then has no rate. Nor has it where a form that wouldn't last crosses such a top, or loses one of two fragments other than H, sooner than it returns to the gas. Otherwise, where no form stays the surface is taken to be clean, though a few molecules may still break there, and where only another form does, whose layer wasn't calculated, the precursor has no rate. A layer is full by our own cut-off on what a further molecule gains, and a missing molecule's site is as it was before the inhibitor came. Further bonds, cross-links and reactions of a molecule's leftover ligands are left out, and only a few sorts of loss were searched. A form that has given off a by-product is assumed not to return, though on a hydroxylated oxide it might, by taking a neighbouring OH's proton.", "the_inhibitor's_fate": {"Mo(110)": {"note": "These leave out a possible way of decomposing, which wasn't searched.", "r²SCAN+rVV10": ["thins or decomposes", "thins or decomposes", "thins or decomposes"], "rev-vdW-DF2": ["thins or decomposes", "thins or decomposes", "thins or decomposes"], "optB88-vdW": ["thins or decomposes", "thins or decomposes", "thins or decomposes"]}, "SiO₂": {"r²SCAN+rVV10": ["stays", "stays", "stays"], "rev-vdW-DF2": ["stays", "stays", "stays"], "optB88-vdW": ["stays", "stays", "stays"], "HSE06-D3(BJ)": ["stays", "stays", "stays"], "ωB97M-V": ["stays", "stays", "stays"]}}, "log10_of_the_precursor's_uptake_on_Mo(110)_over_that_on_SiO₂": {"without the inhibitor": {"r²SCAN+rVV10": [0.0, 0.0, 0.0], "rev-vdW-DF2": [0.1, 0.4, 1.0], "optB88-vdW": [0.0, 0.0, 0.1], "spread": [0.1, 0.4, 1.0]}}, "at_250_C": {"the inhibitor": "By r²SCAN+rVV10, on Mo(110) the inhibitor thins or decomposes, and on SiO₂ it stays. On Mo(110) heat breaks up a better-held molecule of the layer in very roughly 10^-11 s (C₆H₁₇N₂Si* → CH₂* + C₅H₁₅N₂Si*, -0.4 eV), though its fragments may rejoin. What that leaves can differ from the calculated gap. On Mo(110) H₂O removes a better-held molecule of the layer in about 10^0 s (C₆H₁₇N₂Si* + H₂O → SiMe₂(NMe₂)₂ + OH*, +0.1 eV), which may only thin it, as it's crowded. What that leaves can differ from the calculated gap. On SiO₂ one more molecule would still lower the free energy, by up to 0.5 eV, so a real layer may be denser, and may block better. On SiO₂ each of its molecules keeps a reactive group on its Si, whose further reactions are left out.", "without the inhibitor": "By r²SCAN+rVV10, on Mo(110) the precursor binds by 3.2 eV and stays, and is assumed to be taken up at every collision, which is an upper limit, as any barrier on its way in is left out. On SiO₂ the precursor is taken up by reacting (O–H* + HfCl₄ → O–HfCl₃* + HCl), at about 10^4 s⁻¹. Its calculated uptake is within tenfold on the two by all 3 methods. It's over 1 s⁻¹ on both by all 3 methods."}}, "run_times": {"about": "Measured hours of all the calculations that this pair draws on, most of which other records share. A card is a GPU.", "programs": ["dft", "dft", "PET-MAD-S 1.6.0", "simple-dftd3 1.7"], "r²SCAN+rVV10": {"core_hours": 1040.85}, "rev-vdW-DF2": {"core_hours": 111.02}, "optB88-vdW": {"core_hours": 145.6}, "HSE06-D3(BJ)": {"core_hours": 19.72, "card_hours": 0.17}, "ωB97M-V": {"core_hours": 30.64, "card_hours": 0.32}, "searches, and other runs": {"core_hours": 492.08, "card_hours": 0.2}}}